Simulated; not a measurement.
{"formula": "BaCa3Ni2", "space_group": "C2/m", "property": "orbital make-up of the electronic states", "method": {"name": "r²SCAN+rVV10, with Löwdin's projections of the states", "program": "our DFT code", "known_error": "In our tests on 61 crystals, our DFT code and VASP agreed within 0.05 eV on a centre and 1 point on a share nine times in ten, but another choice of orbitals often changes a share by 10 to 60% of itself, and typically moves a centre by 0.1 eV, or by 0.3 for an early metal's d and 0.7 for a metal's p."}, "notes": ["Our DFT code projects the states on free atoms' orbitals, made orthogonal by Löwdin's method, and our own script averages over energy, so counts and shares are approximate.", "A shell's centre is the mean energy of the middle 80% of its filled states, over all its element's atoms, and its marks are the means around their 10% and 90% points. Its count includes its share of the bonds, so a formally empty shell has one too.", "Energies are from the Fermi level, and states are counted down to −12 eV, or −17 for Ba 5p. A shell may have gaps between its marks, so its centre is a mean and needn't be a level. Weight in a distant band can pull a mark far out, and the centre too.", "Densities of states are of both spins, and are converged to about 5%, except beside narrow peaks and in dips. Those at the Fermi level are averaged over about 0.1 eV, so beside a steep edge they take in its tail.", "The rest of the states lies in shells that aren't named, such as most elements' outer s, or in no orbital, as between the atoms. Most metals' empty p shells aren't projected on, so their neighbours' counts and shares take in part of that weight.", "The empty d shells of Ba and Ca are projected on for the shares, and not for the counts.", "The d shells of Ba and Ca are wide enough to take in part of the neighbours' states, so their weight at the Fermi level can be too high.", "These states are calculated without spin–orbit coupling, which would split Ba 5p."], "caution": "The crystal's structure or ground state is in some doubt; see the notes after the results.", "structure": {"cell": {"a": 17.771, "b": 4.051, "c": 12.675, "beta": 123.86}, "sites": [["Ba", "4i", 0.1567, 0, 0.246], ["Ca", "4i", 0.157, 0, 0.7587], ["Ca", "4i", 0.4068, 0, 0.5453], ["Ca", "4i", 0.4073, 0, 0.0631], ["Ni", "4i", 0.2389, 0, 0.0316], ["Ni", "4i", 0.2374, 0, 0.5346]], "relaxed_in": "r²SCAN+rVV10", "starting_structure": "a calculated one from the Alexandria database"}, "values": {"filled_shells": {"Ba 5p": {"electrons_per_atom": 6.0, "centre_eV": -13.93, "lower_mark_eV": -14.2, "upper_mark_eV": -13.8}, "Ni 3d": {"electrons_per_atom": 9.1, "centre_eV": -1.64, "lower_mark_eV": -2.5, "upper_mark_eV": -0.7}}, "states_at_the_fermi_level_per_eV_per_atom": 0.68, "mean_states_per_eV_per_atom_in_ranges_from_the_fermi_level": {"−1.5 to 0 eV": 1.31, "−0.3 to 0 eV": 0.69, "0 to 0.3 eV": 0.76, "0 to 1.5 eV": 1.04}, "shares_at_the_fermi_level_percent": {"Ca 3d": 28, "Ni 3d": 25, "Ba 5d": 19, "the rest": 29}, "states_at_the_fermi_level_per_eV_per_atom_of_its_element": {"Ba 5d": 0.75, "Ca 3d": 0.38, "Ni 3d": 0.5}}, "ground_state": {"method": "r²SCAN+rVV10", "program": "our DFT code", "energy_above_hull_meV_per_atom": 59, "magnetic_order": "ferromagnetic", "kind_of_order_is_decided_in_this_method": false}, "notes_on_the_results": {"notes": ["Within 1.5 eV of the Fermi level the density of states, per eV and atom and averaged over about 0.1 eV, is highest (1.84) at −1.35 eV. It stays above half of that from −2.73 to −0.38 eV, which reaches beyond those 1.5 eV. Within 1.5 eV of the Fermi level it is lowest (0.65) at −0.10 eV.", "The remaining notes are on the crystal's structure and ground state.", "The magnetic order is undecided, since the lowest states are too close to rank with confidence. DFT often gives a metal weak moments that the real one lacks, so this one's may not be real."]}, "run_times": {"this_property": ["Our DFT code, r²SCAN+rVV10 single point with density of states, with its SCF unconverged, 2 runs (12 atoms, 9×9×9 k-mesh, 17×17×17 k-mesh for the density of states, spin-polarised): 12 to 13 min each on 16 vCPUs (AMD EPYC).", "Our DFT code, r²SCAN+rVV10 single point with density of states, 2 runs (12 atoms, 9×9×9 k-mesh, 17×17×17 k-mesh for the density of states, spin-polarised): 17 to 30 min each on 32 vCPUs.", "Together these used 32 vCPU-hours.", "Of these, the runs added for the analysis of the shells (methods run: r²SCAN+rVV10) used 12 vCPU-hours.", "Of these, the runs added for the analysis of the Fermi level (methods run: r²SCAN+rVV10) used 19 vCPU-hours.", "A calculation may also rest on runs that weren't added for it."]}}